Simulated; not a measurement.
{"formula": "Mn3O5", "space_group": "P-1", "property": "orbital make-up of the electronic states", "method": {"name": "r²SCAN+U (U = 1.7 eV on Mn), with Löwdin's projections of the states", "program": "our DFT code", "known_error": "In our tests on eleven compounds of Cr to Ni, VASP's U, which acts on other orbitals than our DFT code's, gave the d states 1 to 9 points more of the valence edge, in one made the lowest empty state another band's, and moved the d states' centre up by up to 0.4 eV and the anion's p down by up to 0.6 in the five where those were compared, while another choice of orbitals often changes a share by 10 to 60% of itself."}, "notes": ["Our DFT code projects the states on free atoms' orbitals, made orthogonal by Löwdin's method, and our own script averages over energy, so counts and shares are approximate.", "A shell's centre is the mean energy of the middle 80% of its filled states, over all its element's atoms, and its marks are the means around their 10% and 90% points. Its count includes its share of the bonds, so a formally empty shell has one too.", "What a shell has below the lowest energy that is counted, as in the 2s bands of N, O and F, is left out, so its count can be short.", "Energies are from the Fermi level, and states are counted down to −12 eV. A shell may have gaps between its marks, so its centre is a mean and needn't be a level. Weight in a distant band can pull a mark far out, and the centre too.", "The U lowers the filled states of the shell that it acts on and raises the empty ones, so these figures depend on its size.", "Densities of states are of both spins, and are converged to about 5%, except beside narrow peaks and in dips. Those at the Fermi level are averaged over about 0.1 eV, so beside a steep edge they take in its tail.", "The rest of the states lies in shells that aren't named, such as most elements' outer s, or in no orbital, as between the atoms. Most metals' empty p shells aren't projected on, so their neighbours' counts and shares take in part of that weight.", "The remaining notes are on the crystal's structure and ground state.", "r²SCAN+U can choose the wrong magnetic order, or give one to a crystal that really has none."], "caution": "The crystal's structure or ground state is in some doubt; see the notes after the results.", "structure": {"cell": {"a": 5.017, "b": 5.43, "c": 7.298, "alpha": 108.82, "beta": 93.46, "gamma": 115.32}, "sites": [["Mn", "1a", 0, 0, 0], ["Mn", "1b", 0, 0, 0.5], ["Mn", "2i", 0.3735, 0.7327, 0.2822], ["Mn", "2i", 0.3712, 0.7633, 0.7884], ["O", "2i", 0.02, 0.3679, 0.1571], ["O", "2i", 0.2123, 0.9976, 0.2348], ["O", "2i", 0.2684, 0.8572, 0.5686], ["O", "2i", 0.3406, 0.3927, 0.6554], ["O", "2i", 0.4059, 0.1643, 0.9551]], "relaxed_in": "r²SCAN+U (U = 1.7 eV on Mn)", "starting_structure": "a guess, made by putting other elements into another crystal's structure, and relaxing or resizing it with learned potentials"}, "values": {"filled_shells": {"Mn 3d": {"electrons_per_atom": 4.9, "centre_eV": -4.79, "lower_mark_eV": -7.2, "upper_mark_eV": -2.0}, "O 2p": {"electrons_per_atom": 5.0, "centre_eV": -4.52, "lower_mark_eV": -7.0, "upper_mark_eV": -2.1}}, "states_at_the_fermi_level_per_eV_per_atom": 0.24, "mean_states_per_eV_per_atom_in_ranges_from_the_fermi_level": {"−1.5 to 0 eV": 0.19, "−0.3 to 0 eV": 0.19, "0 to 0.3 eV": 0.22, "0 to 1.5 eV": 0.27}, "shares_at_the_fermi_level_percent": {"Mn 3d": 54, "O 2p": 39, "the rest": 7}, "states_at_the_fermi_level_per_eV_per_atom_of_its_element": {"Mn 3d": 0.35, "O 2p": 0.15}}, "ground_state": {"method": "r²SCAN+U", "program": "our DFT code", "energy_above_hull_meV_per_atom": 38, "magnetic_order": "ferromagnetic", "kind_of_order_is_decided_in_this_method": false}, "notes_on_the_results": {"notes": ["Within 1.5 eV of the Fermi level the density of states, per eV and atom and averaged over about 0.1 eV, is highest (0.37) at the upper end of that range. Within 1.5 eV of the Fermi level it is lowest (0.013) at −0.45 eV.", "The remaining notes are on the crystal's structure and ground state.", "The magnetic order is undecided, since the lowest states are too close to rank with confidence.", "The electrons with a U may settle in several states, and this is the lowest that a search found in this cell.", "The crystal comes out as a metal with its U, which suits insulators: a U favours moments, and an order of charges or orbitals that would open a gap can be missed."]}, "run_times": {"this_property": ["Our DFT code, r²SCAN+U single point with density of states (16 atoms, 384 k-points, 2,250-point k-mesh for the density of states, spin-polarised): 3.9 min on 16 vCPUs (AMD EPYC)."]}}